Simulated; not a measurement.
{"formula": "Ba2In3Ga4Al", "space_group": "P-4m2", "property": "orbital make-up of the electronic states", "method": {"name": "r²SCAN, with Löwdin's projections of the states", "program": "our DFT code", "known_error": "In our tests on 61 crystals, our DFT code and VASP agreed within 0.05 eV on a centre and 1 point on a share nine times in ten, but another choice of orbitals often changes a share by 10 to 60% of itself, and typically moves a centre by 0.1 eV, or by 0.3 for an early metal's d and 0.7 for a metal's p."}, "notes": ["Our DFT code projects the states on free atoms' orbitals, made orthogonal by Löwdin's method, and our own script averages over energy, so counts and shares are approximate.", "A shell's centre is the mean energy of the middle 80% of its filled states, over all its element's atoms, and its marks are the means around their 10% and 90% points. Its count includes its share of the bonds, so a formally empty shell has one too.", "Energies are from the Fermi level, and states are counted down to −17 eV. A shell may have gaps between its marks, so its centre is a mean and needn't be a level. Weight in a distant band can pull a mark far out, and the centre too.", "Densities of states are of both spins, and are converged to about 5%, except beside narrow peaks and in dips. Those at the Fermi level are averaged over about 0.1 eV, so beside a steep edge they take in its tail.", "The rest of the states lies in shells that aren't named, such as most elements' outer s, or in no orbital, as between the atoms. Most metals' empty p shells aren't projected on, so their neighbours' counts and shares take in part of that weight.", "The empty d shell of Ba is projected on for the shares, and not for the counts.", "The d shell of Ba is wide enough to take in part of the neighbours' states, so its weight at the Fermi level can be too high.", "These states are calculated without spin–orbit coupling, which would split Ba 5p and In 5p."], "values": {"filled_shells": {"Ba 5p": {"electrons_per_atom": 5.9, "centre_eV": -13.99, "lower_mark_eV": -14.1, "upper_mark_eV": -13.2}, "In 5s": {"electrons_per_atom": 1.1, "centre_eV": -6.02, "lower_mark_eV": -9.0, "upper_mark_eV": -2.5}, "In 5p": {"electrons_per_atom": 2.2, "centre_eV": -3.27, "lower_mark_eV": -8.5, "upper_mark_eV": -0.8}, "Ga 4s": {"electrons_per_atom": 1.2, "centre_eV": -6.35, "lower_mark_eV": -9.0, "upper_mark_eV": -2.4}, "Ga 4p": {"electrons_per_atom": 2.4, "centre_eV": -2.92, "lower_mark_eV": -7.8, "upper_mark_eV": -0.7}, "Al 3p": {"electrons_per_atom": 2.0, "centre_eV": -3.3, "lower_mark_eV": -8.5, "upper_mark_eV": -0.8}}, "states_at_the_fermi_level_per_eV_per_atom": 0.25, "mean_states_per_eV_per_atom_in_ranges_from_the_fermi_level": {"−1.5 to 0 eV": 0.38, "−0.3 to 0 eV": 0.23, "0 to 0.3 eV": 0.24, "0 to 1.5 eV": 0.4}, "shares_at_the_fermi_level_percent": {"Ga 4p": 37, "In 5p": 22, "Ba 5d": 15, "Al 3p": 8, "Ga 4s": 6, "In 5s": 4, "the rest": 7}, "states_at_the_fermi_level_per_eV_per_atom_of_its_element": {"Ba 5d": 0.19, "In 5s": 0.034, "In 5p": 0.19, "Ga 4s": 0.039, "Ga 4p": 0.24, "Al 3p": 0.2}}, "structure": {"cell": {"a": 4.74, "c": 11.305}, "sites": [["Ba", "2g", 0, 0.5, 0.2506], ["In", "1a", 0, 0, 0], ["In", "2g", 0, 0.5, 0.6305], ["Ga", "1c", 0.5, 0.5, 0.5], ["Ga", "1d", 0, 0, 0.5], ["Ga", "2g", 0, 0.5, 0.8719], ["Al", "1b", 0.5, 0.5, 0]], "relaxed_in": "r²SCAN", "starting_structure": "a calculated one from the Alexandria database"}, "ground_state": {"method": "r²SCAN", "program": "our DFT code", "energy_above_hull_meV_per_atom": 37, "magnetic_order": "none"}, "notes_on_the_results": {"notes": ["Within 1.5 eV of the Fermi level the density of states, per eV and atom and averaged over about 0.1 eV, is highest (0.62) at +1.30 eV. Within 1.5 eV of the Fermi level it is lowest (0.21) at −0.10 eV."]}, "run_times": {"this_property": ["Our DFT code, r²SCAN single point with density of states, 2 runs (10 atoms, 256 k-points, 1,176-point k-mesh for the density of states): 39 to 40 s each on 16 vCPUs (AMD EPYC).", "Of these, the runs added for the analysis of the shells (methods run: r²SCAN) used 11 vCPU-minutes.", "Of these, the runs added for the analysis of the Fermi level (methods run: r²SCAN) used 10 vCPU-minutes.", "A calculation may also rest on runs that weren't added for it."]}}